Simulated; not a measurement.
{"formula": "Ta2Pt3Se8", "space_group": "Pbam", "property": "spin–orbit splittings at the band edges", "method": {"name": "r²SCAN with spin–orbit coupling", "program": "dft", "known_error": "In our tests on 11 semiconductors with no atom heavier than tellurium, r²SCAN's split-off energies were typically 5% under the measured ones (in Carrier and Wei, arXiv:cond-mat/0403409), while its gaps are usually too narrow, and its spin splittings have had only one test against measurement (Sakano et al., arXiv:1205.3005)."}, "notes": ["The bands, and so the gap, were made self-consistent with spin–orbit coupling, with no atom moved.", "The crystal has an inversion, which with time reversal keeps every level twofold, so no band's spins are split.", "Coordinates of k are in the reciprocal axes of the conventional cell."], "values": {"r²SCAN_gap_without_the_coupling_eV": 0.86, "r²SCAN_gap_with_the_coupling_eV": 0.8, "valence_top_at": "near k = (0.17, 0, 0)", "conduction_bottom_at": "Γ", "valence_spin_splitting_meV": 0, "valence_spin_splitting_coefficient_α_eV_Å": 0, "conduction_spin_splitting_meV": 0, "conduction_spin_splitting_coefficient_α_eV_Å": 0}, "structure": {"cell": {"a": 11.07, "b": 15.297, "c": 3.587}, "sites": [["Pt", "2a", 0, 0, 0], ["Pt", "4g", 0.1441, 0.2778, 0], ["Ta", "4h", 0.2006, 0.8749, 0.5], ["Se", "4g", 0.0308, 0.8418, 0], ["Se", "4g", 0.2216, 0.9996, 0], ["Se", "4h", 0.0667, 0.3747, 0.5], ["Se", "4h", 0.2347, 0.7085, 0.5]], "relaxed_in": "r²SCAN", "starting_structure": "a calculated one from the Materials Project"}, "ground_state": {"method": "r²SCAN", "program": "dft", "energy_above_hull_meV_per_atom": 0, "magnetic_order": "none"}, "notes_on_the_results": {"notes": ["Without the coupling, neither edge is a threefold level that lies clear of the other bands, so no split-off energy is given.", "The remaining notes are on the crystal's structure and ground state.", "At its size, the gap in r²SCAN is typically 20 to 40% too narrow, by our tests, and can be under half the real one."]}, "run_times": {"this_property": ["r²SCAN+SOC single point with band energies (26 atoms, 24 k-points, with a search for the band edges over many further k-points): 63 s on 16 vCPUs (AMD EPYC)."]}}